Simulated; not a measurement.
{"material": "amorphous SiO₂/largely crystalline HfO₂ with an oxide layer of Po", "family": "dipole layers between amorphous silica and largely crystalline hafnia", "design": {"dopant": "Po", "codopant": null, "share": 50}, "added_cations_1e14_per_cm2": {"Po": 7.26}, "method": "Learned potentials made this structure. NEP89 quenched the two films, and PET-MAD relaxed them, and then, with every mass set to 25 u, melted the middle of the stack at 5000 K, held it at 3200 K for 4.5 ps, cooled it to 1400 K in 9 ps and then to 100 K, and relaxed it. r²SCAN at 500 eV (PAW, Γ point, dipole correction) then relaxed it for up to 12 steps, towards 0.12 eV/Å. Atoms tagged 0 stayed where the potentials put them, and those tagged 2 moved as one body. The undoped stacks' and crystalline oxides' values were calculated beforehand in the DFT code, with the same PAW files. A threshold shift is the vacuum step of a blank, which is the same stack with a layer of HfO₂, less this stack's.", "check_against_measurements": "This method missed its check: for six elements, differences between mean shifts were 0.32 V off, where 0.25 was allowed and predicting no change gives 0.44. That supports a large change's direction, and not its size. The other quantities are unchecked. No measured shift was compared for Po.", "limits": "There is no silicon channel, gate metal or fixed charge, and the layer was put at the interface by hand. The potentials have no explicit long-range electrostatics. PET-MAD's energies favour large dipoles more than r²SCAN's do, so it probably exaggerates differences between layers. The slab's free faces can set its gap. The melt's height is fixed by an assumed volume for each oxide, which the added thickness mostly repeats.", "note": "This is one small glass. Its step scatters from glass to glass by 0.6 to 1.2 V, depending on the layer, so only the mean of many is a prediction. A state's shares are as the DFT code divides it among the atoms, and another division would give other shares.", "zero_of_the_shifts": "The blank only adds HfO₂ to HfO₂, which should shift nothing, yet its vacuum step lies 0.26 ± 0.05 V from that of the stack with no layer, for an unknown cause. So the zero of these shifts is unsure by about that much, and those from the blank were mostly more negative than the measured ones.", "threshold_shift_of_all_cells_V": {"mean": -0.785, "standard_error": 0.059, "cells": 126, "mean_from_the_stack_with_no_layer": -0.517}, "r2SCAN": {"vacuum_step_hafnia_less_silica_eV": 0.22, "slab_gap_eV": 2.444, "highest_filled_state_shares": {"Si": 0.02, "O": 0.96, "Hf": 0.02, "Po": 0.0}, "lowest_empty_state_shares": {"Si": 0.04, "O": 0.5, "Hf": 0.0, "Po": 0.45}, "threshold_shift_V": -1.826, "largest_force_left_eV_per_angstrom": 1.048, "dopants": {"Po": {"effective_coordination_number": 4.17, "oxygen_bond_angstrom": 2.109, "share_of_its_oxygens_on_Si": 0.57, "share_of_its_oxygens_on_Hf": 0.43}}, "Si_O_Si_bridges": 36, "oxygens_on_one_Si": 24, "O_O_bonds": 0}, "structure_from_the_learned_potentials": {"cell_angstrom": [10.5, 10.5, 30.0], "elements": "Si Si O O Si O O Si O Si Si Si O O O O Si Si O O O O Si O O O O O Si O Si O O O O O Si O Si O Si O O O O O O O O O Si O Si Si Si Si O Si O O O O O Si Si O O O O O O Si O Hf O Hf O O O O O O O O O Hf O Hf Hf O O O O O O Hf Hf O Hf Hf O O O O O O Hf Hf O Hf Hf Hf O O Hf O Hf O O Hf O Hf O O Hf Hf O Hf O O O O O O Hf O O O O Hf O Hf O O O O Po O O Po O Po O O O O Po O Po Po Po O Po O O O O O", "tags": "011000010001101000101101010110100101011010111000000101110001111011010101222121111121211212211212111121122221112122212222222212112221112211221111111111111111111111111111", "positions_angstrom": [[4.136, 7.156, 6.532], [0.435, 9.122, 16.385], [4.866, 4.728, 11.164], [8.192, 3.64, 8.85], [0.783, 10.255, 6.184], [3.46, 0.611, 9.216], [5.888, 6.121, 8.75], [4.38, 6.115, 11.809], [10.328, 5.417, 8.128], [1.398, 2.364, 6.677], [1.23, 7.497, 6.103], [2.799, 5.244, 17.545], [10.107, 8.889, 11.478], [1.045, 3.868, 6.253], [2.816, 5.96, 12.282], [9.166, 0.664, 9.049], [3.33, 0.616, 7.608], [4.938, 7.411, 9.147], [1.762, 5.863, 18.721], [4.761, 0.127, 7.069], [1.999, 3.247, 13.63], [8.16, 7.162, 11.771], [5.347, 4.935, 7.728], [3.376, 0.536, 11.781], [4.253, 4.158, 8.637], [4.059, 4.663, 18.413], [7.31, 9.97, 7.285], [1.108, 6.56, 10.27], [8.823, 8.206, 10.707], [4.71, 5.647, 6.412], [8.601, 3.451, 10.393], [0.608, 2.029, 8.058], [0.932, 1.259, 5.548], [10.066, 2.696, 10.429], [3.703, 7.352, 8.09], [3.14, 6.353, 16.463], [5.804, 9.42, 7.353], [4.921, 2.309, 10.6], [8.912, 5.866, 12.366], [8.168, 1.87, 6.903], [0.033, 1.495, 9.446], [9.794, 10.191, 6.78], [6.015, 0.263, 11.818], [5.351, 6.33, 13.105], [6.152, 5.727, 15.7], [0.265, 6.257, 5.659], [1.03, 7.616, 7.732], [5.348, 8.243, 6.285], [2.071, 10.156, 7.202], [5.714, 8.797, 8.856], [7.937, 3.423, 7.276], [7.57, 2.583, 11.276], [8.584, 0.428, 7.527], [2.574, 0.058, 10.452], [4.139, 3.651, 10.177], [8.303, 2.446, 17.272], [6.418, 3.913, 7.1], [10.377, 4.962, 6.566], [2.784, 7.264, 5.675], [4.547, 7.296, 10.721], [2.576, 3.496, 10.524], [8.926, 4.839, 11.116], [9.804, 9.562, 15.206], [0.256, 6.779, 8.897], [4.795, 1.33, 11.88], [7.739, 9.361, 10.532], [2.973, 2.084, 6.979], [9.364, 7.53, 9.337], [0.846, 8.879, 5.332], [10.446, 6.195, 12.79], [8.918, 4.305, 6.321], [8.494, 0.016, 15.35], [3.549, 0.432, 24.604], [10.169, 7.429, 23.14], [6.035, 2.18, 22.84], [8.332, 5.639, 20.534], [6.032, 5.679, 22.847], [4.729, 7.445, 21.055], [4.637, 4.042, 20.92], [5.657, 7.684, 17.225], [4.639, 9.051, 15.375], [7.93, 1.525, 18.599], [0.784, 9.178, 22.848], [9.802, 4.012, 20.952], [0.781, 5.68, 22.853], [0.338, 4.129, 18.949], [6.904, 3.274, 17.021], [2.256, 2.18, 24.232], [3.454, 8.254, 17.111], [8.797, 3.928, 24.609], [8.758, 2.185, 22.644], [0.54, 0.111, 17.118], [9.936, 0.399, 21.049], [3.511, 2.187, 22.648], [7.371, 7.438, 20.822], [10.168, 3.93, 23.137], [0.785, 0.303, 19.203], [3.913, 2.722, 16.085], [5.993, 3.96, 18.687], [8.772, 2.117, 20.526], [6.034, 9.179, 22.845], [9.95, 9.272, 19.221], [4.622, 9.517, 18.813], [3.509, 9.178, 22.651], [3.547, 3.929, 24.606], [8.755, 5.679, 22.652], [2.255, 5.678, 24.237], [3.306, 9.052, 20.403], [8.675, 1.502, 15.975], [5.934, 7.62, 19.3], [2.254, 9.178, 24.235], [8.535, 9.19, 20.618], [8.797, 0.432, 24.599], [8.796, 7.429, 24.61], [7.504, 9.178, 24.233], [9.854, 7.429, 20.997], [10.172, 0.43, 23.131], [6.356, 3.928, 24.658], [3.506, 5.679, 22.65], [7.506, 2.18, 24.229], [3.546, 7.429, 24.605], [4.922, 0.43, 23.134], [6.358, 0.431, 24.658], [1.106, 3.928, 24.664], [3.253, 5.837, 20.413], [7.504, 5.678, 24.235], [7.171, 9.214, 19.063], [6.077, 0.397, 19.439], [1.109, 0.43, 24.658], [1.106, 7.432, 24.668], [6.356, 7.43, 24.661], [2.04, 4.026, 20.337], [2.038, 8.922, 18.658], [9.68, 5.797, 19.045], [4.918, 3.929, 23.133], [8.758, 9.176, 22.65], [1.911, 8.721, 15.877], [5.128, 2.129, 18.97], [0.784, 2.181, 22.845], [4.918, 7.427, 23.134], [1.735, 4.044, 17.208], [0.462, 7.5, 19.204], [7.396, 3.709, 20.191], [0.018, 2.154, 19.401], [2.362, 1.526, 18.237], [7.775, 0.173, 13.877], [8.02, 0.514, 11.81], [9.504, 3.474, 17.528], [6.753, 5.808, 19.018], [1.395, 4.214, 12.102], [8.106, 5.255, 13.632], [3.377, 2.356, 20.359], [10.421, 7.853, 17.23], [4.858, 2.077, 13.334], [4.764, 0.304, 21.005], [7.43, 0.513, 20.905], [4.833, 1.117, 15.22], [2.962, 0.475, 15.253], [1.874, 1.999, 16.319], [6.181, 4.684, 14.091], [1.328, 7.838, 11.92], [3.909, 7.145, 18.909], [6.403, 8.075, 15.448], [2.027, 7.405, 20.777], [1.082, 0.692, 10.334], [7.315, 9.802, 16.234], [2.153, 0.188, 20.635], [2.357, 8.968, 10.481]]}, "structure_after_r2SCAN": {"cell_angstrom": [10.5, 10.5, 30.0], "elements": "Si Si O O Si O O Si O Si Si Si O O O O Si Si O O O O Si O O O O O Si O Si O O O O O Si O Si O Si O O O O O O O O O Si O Si Si Si Si O Si O O O O O Si Si O O O O O O Si O Hf O Hf O O O O O O O O O Hf O Hf Hf O O O O O O Hf Hf O Hf Hf O O O O O O Hf Hf O Hf Hf Hf O O Hf O Hf O O Hf O Hf O O Hf Hf O Hf O O O O O O Hf O O O O Hf O Hf O O O O Po O O Po O Po O O O O Po O Po Po Po O Po O O O O O", "tags": "011000010001101000101101010110100101011010111000000101110001111011010101222121111121211212211212111121122221112122212222222212112221112211221111111111111111111111111111", "positions_angstrom": [[4.136, 7.156, 6.532], [0.454, 9.948, 15.835], [4.821, 4.78, 11.191], [8.192, 3.64, 8.85], [0.783, 10.255, 6.184], [3.46, 0.611, 9.216], [5.888, 6.121, 8.75], [4.378, 6.177, 11.851], [10.328, 5.417, 8.128], [1.398, 2.364, 6.677], [1.23, 7.497, 6.103], [2.759, 6.178, 16.954], [10.102, 8.866, 11.478], [1.045, 3.868, 6.253], [2.772, 6.009, 12.254], [9.166, 0.664, 9.049], [3.33, 0.616, 7.608], [4.938, 7.411, 9.147], [1.716, 6.707, 18.156], [4.761, 0.127, 7.069], [1.83, 3.283, 13.455], [8.16, 7.14, 11.811], [5.347, 4.935, 7.728], [3.338, 0.644, 11.788], [4.253, 4.158, 8.637], [4.017, 5.578, 17.812], [7.31, 9.97, 7.285], [1.129, 6.606, 10.261], [8.81, 8.178, 10.725], [4.71, 5.647, 6.412], [8.625, 3.482, 10.379], [0.608, 2.029, 8.058], [0.932, 1.259, 5.548], [10.067, 2.68, 10.426], [3.703, 7.352, 8.09], [3.099, 7.309, 15.898], [5.804, 9.42, 7.353], [4.925, 2.354, 10.59], [8.915, 5.829, 12.374], [8.168, 1.87, 6.903], [0.039, 1.484, 9.443], [9.794, 10.191, 6.78], [5.957, 0.258, 11.64], [5.264, 6.521, 13.138], [6.725, 6.632, 15.486], [0.265, 6.257, 5.659], [1.03, 7.616, 7.732], [5.348, 8.243, 6.285], [2.071, 10.156, 7.202], [5.714, 8.797, 8.856], [7.937, 3.423, 7.276], [7.56, 2.632, 11.221], [8.584, 0.428, 7.527], [2.582, 0.084, 10.477], [4.15, 3.694, 10.19], [8.271, 3.262, 16.748], [6.418, 3.913, 7.1], [10.377, 4.962, 6.566], [2.784, 7.264, 5.675], [4.521, 7.312, 10.699], [2.575, 3.501, 10.484], [9.032, 4.874, 11.049], [9.855, 10.394, 14.645], [0.256, 6.779, 8.897], [4.788, 1.368, 11.868], [7.722, 9.304, 10.501], [2.973, 2.084, 6.979], [9.36, 7.502, 9.352], [0.846, 8.879, 5.332], [10.45, 6.197, 12.783], [8.918, 4.305, 6.321], [8.505, 0.666, 15.006], [3.504, 1.29, 24.063], [10.124, 8.288, 22.6], [5.99, 3.039, 22.3], [8.326, 6.518, 20.009], [5.987, 6.538, 22.307], [4.672, 8.312, 20.496], [4.649, 4.984, 20.28], [5.519, 8.537, 16.666], [4.796, 9.992, 14.786], [7.823, 2.419, 18.088], [0.738, 10.037, 22.307], [9.791, 4.87, 20.385], [0.736, 6.539, 22.313], [0.31, 4.95, 18.394], [6.857, 4.107, 16.477], [2.211, 3.039, 23.692], [3.401, 9.266, 16.552], [8.752, 4.787, 24.068], [8.713, 3.044, 22.104], [0.509, 0.931, 16.594], [9.892, 1.241, 20.494], [3.466, 3.046, 22.108], [7.304, 8.276, 20.281], [10.123, 4.788, 22.597], [0.676, 1.142, 18.676], [4.002, 3.496, 15.489], [5.82, 4.829, 18.497], [8.713, 2.975, 20.019], [5.988, 10.038, 22.304], [9.862, 10.093, 18.678], [4.548, 10.423, 18.244], [3.464, 10.036, 22.111], [3.502, 4.788, 24.066], [8.71, 6.537, 22.111], [2.21, 6.537, 23.696], [3.261, 9.881, 19.867], [8.483, 2.216, 15.492], [5.874, 8.435, 18.742], [2.209, 10.037, 23.695], [8.459, 10.021, 20.092], [8.752, 1.291, 24.058], [8.751, 8.288, 24.07], [7.459, 10.037, 23.692], [9.785, 8.247, 20.435], [10.127, 1.289, 22.591], [6.311, 4.787, 24.117], [3.461, 6.537, 22.11], [7.46, 3.039, 23.688], [3.501, 8.287, 24.065], [4.876, 1.289, 22.593], [6.313, 1.29, 24.118], [1.061, 4.787, 24.124], [3.177, 6.68, 19.869], [7.458, 6.537, 23.695], [7.066, 10.064, 18.571], [6.011, 1.254, 18.954], [1.064, 1.289, 24.118], [1.061, 8.29, 24.127], [6.31, 8.289, 24.12], [1.999, 4.848, 19.765], [1.972, 9.819, 18.122], [9.655, 6.612, 18.477], [4.873, 4.788, 22.592], [8.713, 10.034, 22.109], [1.854, 9.525, 15.171], [5.054, 2.935, 18.346], [0.739, 3.04, 22.304], [4.873, 8.286, 22.594], [1.75, 4.929, 16.555], [0.403, 8.336, 18.643], [7.362, 4.565, 19.786], [-0.119, 2.993, 18.837], [2.227, 2.568, 17.928], [7.635, 0.627, 13.624], [7.905, 0.577, 11.638], [9.498, 4.274, 16.886], [6.721, 6.634, 18.487], [1.368, 4.328, 11.929], [8.121, 5.022, 13.518], [3.225, 3.077, 19.807], [10.434, 8.675, 16.671], [4.94, 2.141, 13.282], [4.679, 1.166, 20.464], [7.38, 1.371, 20.393], [5.057, 1.673, 15.306], [3.269, 1.026, 15.914], [2.013, 2.859, 15.875], [6.232, 5.103, 14.439], [1.318, 7.849, 11.953], [3.812, 8.074, 18.379], [6.482, 8.784, 14.972], [1.951, 8.265, 20.228], [1.073, 0.666, 10.318], [7.549, 10.275, 15.942], [2.115, 1.109, 20.088], [2.397, 8.998, 10.593]]}, "run_times": ["melt and quench of 2 cells with the learned potential PET-MAD, 64 runs (168 atoms): 2,073 to 5,626 s each on 4 vCPUs (AMD EPYC, Intel Xeon).", "r²SCAN relaxation, 128 runs (168 atoms): 518 to 2,267 s each on 16 vCPUs (AMD EPYC, Intel Xeon).", "HSE06 single point, 4 runs (168 atoms): 678 to 897 s each on 16 vCPUs (AMD EPYC)."]}